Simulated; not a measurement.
{"material": "VZn₃ on GaN(10-10)", "family": "contacts to nitride semiconductors", "design": {"semiconductor": "GaN", "face": "(10-10)", "contact": "VZn3"}, "name": "VZn₃ on GaN(10-10)", "semiconductor": "GaN", "semiconductor_face": "(10-10)", "contact": "VZn3", "contact_structure": "relaxed from COD 1527225", "contact_space_group": "Pm-3m", "spin": "none, so any magnetic order is left out", "terminating_element": null, "segregated_element": null, "method": "Periodic cells of alternating semiconductor and contact, each with two interfaces and its own orientation of the contact, which takes the strain. The learned potential PET-MAD chose each cell's endings and arrangement. Our DFT code then relaxed all but the semiconductor's middle in r²SCAN (PAW, 480 eV). A barrier joins r²SCAN's Fermi level to the bulk's HSE06 band edges through the electrostatic potential in that middle, with spin–orbit coupling in the valence edge. It and the interface energy are means of the cell's two interfaces. The interface energy is against the bulk semiconductor and the strained contact, whose strain energy is the learned potential's, at the chemical potentials given, which are in the middle of any range that is left free, and against the pure element for any added atoms. That with no reservoir has each cell at the potentials that favour it least, of those that the two crystals allow. A relaxation has settled once its forces are under 0.12 eV/Å and the next step promises under 0.03 eV, or once they are under 0.35 eV/Å and two steps have gained under 0.03 eV.", "check_against_measurements": {"summary": "This method failed its comparison with measurements on such contacts. Against published electron barriers of 13 contacts on GaN and AlN, it was 1.16 eV off (root mean square), though studies of n-type and p-type layers differ by more than that among themselves. Within one study, the difference between two contacts was 1.00 eV off, which is worse than the 0.42 eV of predicting none. AlGaN₂, BN, most compounds and interface energies are unchecked. That comparison came before the search was made to favour stoichiometric faces, and a rerun of most of its cases was still worse than predicting none. The calculated gaps of GaN and AlN are 3.15 and 5.61 eV, against a measured 3.43 (Liu et al., MRS Proceedings) and 6.02 (Physical Review B 82, 075208, 2010). So these values are this method's, and aren't known to be a real contact's.", "properties": {}}, "notes": ["with one cell, the barrier is that of the arrangement found, and another search could give a different one", "every interface is clean and at 0 K; the search lets the outer 3 to 4 Å of each crystal mix, which for a reactive metal can take up most or all of the contact, as that may be only 11 Å thick", "the search is short and can miss the lowest arrangement, and the barriers have no image lowering or band bending", "the k-mesh is shifted to leave out the zone's centre, so states at a band's very edge aren't sampled; a negative barrier means that the Fermi level lies in the band, and its size is rough", "VASP supplied the band edges' small steps from the k-mesh to the true extrema, and the spin–orbit shift", "in choosing the cells, any more or less N than a stoichiometric face has was priced at whichever end of the semiconductor's range of chemical potentials favours it least"], "electron_barrier_eV": 1.27, "hole_barrier_eV": 1.88, "hse06_band_gap_eV": 3.15, "interface_energy_J_per_m2": 1.53, "interface_energy_with_no_reservoir_J_per_m2": 1.7, "values_are": "means over the cells", "cells_without_a_result": 0, "barrier_standard_error_eV": 0.31, "barrier_standard_error_is": "from the difference between a cell's two interfaces", "chemical_potentials_against_the_elements_eV": {"Ga": -0.65, "N": -0.65, "V": -0.17, "Zn": -0.06}, "cells": [{"contact_face": "(111)", "contact_strains_percent": [3.3, -2.9], "area_angstrom2": 49.7, "formula": "Ga48N49V11Zn41", "electron_barrier_eV": 1.27, "hole_barrier_eV": 1.88, "interface_energy_J_per_m2": 1.53, "rough_electron_barriers_at_the_semiconductors_upper_and_lower_faces_from_the_field_in_its_middle_eV": [0.96, 1.57], "k_mesh": [6, 4, 1], "largest_force_eV_per_angstrom": 0.055, "relaxation_settled": true, "thickest_mixed_layer_angstrom": 0.2, "contact_atoms": 52, "contact_atoms_over_3.6_angstrom_from_the_semiconductors": 34, "structure_from_the_learned_potential": {"lattice_angstrom": [[0.0, 5.194, 0.0], [-9.565, 0.0, 0.0], [-4.67, 0.386, 37.409]], "species": ["Zn", "Zn", "Zn", "Zn", "Zn", "Zn", "V", "V", "Zn", "Zn", "Zn", "Zn", "N", "Zn", "N", "Ga", "Ga", "N", "N", "Ga", "Ga", "Ga", "N", "N", "Ga", "N", "Ga", "N", "N", "Ga", "Ga", "N", "N", "N", "N", "Ga", "Ga", "Ga", "Ga", "N", "Ga", "N", "Ga", "N", "Ga", "N", "Ga", "N", "Ga", "N", "Ga", "N", "Ga", "N", "Ga", "N", "Ga", "N", "Ga", "N", "Ga", "N", "Ga", "N", "Ga", "N", "Ga", "N", "Ga", "N", "Ga", "N", "Ga", "N", "Ga", "N", "Ga", "N", "Ga", "N", "Ga", "N", "Ga", "N", "Ga", "N", "Ga", "Ga", "Ga", "N", "N", "N", "Ga", "N", "Ga", "Ga", "N", "N", "N", "Ga", "N", "N", "Ga", "Ga", "Ga", "N", "Ga", "Ga", "N", "N", "Zn", "V", "Zn", "Zn", "Zn", "Zn", "Zn", "V", "Zn", "Zn", "Zn", "Zn", "Zn", "V", "Zn", "V", "V", "Zn", "Zn", "Zn", "Zn", "Zn", "Zn", "V", "V", "Zn", "Zn", "Zn", "Zn", "Zn", "Zn", "V", "V", "Zn", "Zn", "Zn", "Zn", "Zn", "Zn"], "cartesian_positions_angstrom": [[-6.345, 0.48, -14.467], [-1.615, 3.177, -14.318], [-3.907, 1.902, -14.275], [-8.826, 1.88, -14.185], [-3.94, 4.403, -14.27], [-8.787, 4.466, -14.155], [-6.38, 3.069, -14.21], [-1.618, 0.586, -13.73], [-4.814, 0.59, -12.409], [-7.475, 0.751, -12.308], [-7.692, 3.286, -12.008], [-1.59, 2.525, -11.965], [-1.575, 0.452, -12.053], [-5.082, 3.122, -11.986], [-1.597, 3.213, -10.174], [-1.595, 5.148, -10.151], [-4.794, 5.211, -10.063], [-7.974, 3.262, -10.064], [-4.789, 3.257, -10.056], [-7.96, 5.209, -10.037], [-3.186, 2.587, -9.227], [-0.008, 2.589, -9.228], [-3.159, 0.634, -9.214], [-0.029, 0.636, -9.218], [-6.379, 2.604, -9.171], [-6.373, 0.659, -9.124], [-3.179, 5.185, -7.358], [-3.183, 3.227, -7.378], [-0.007, 3.227, -7.379], [-0.01, 5.185, -7.355], [-6.375, 5.189, -7.304], [-6.379, 3.238, -7.331], [-1.595, 0.637, -6.44], [-4.766, 0.639, -6.431], [-7.987, 0.638, -6.433], [-1.595, 2.594, -6.443], [-4.774, 2.597, -6.436], [-7.981, 2.596, -6.435], [-4.778, -0.0, -4.591], [-4.781, 3.238, -4.6], [-1.594, -0.0, -4.596], [-1.594, 3.236, -4.606], [-7.975, -0.0, -4.591], [-7.974, 3.238, -4.6], [-6.377, 2.599, -3.682], [-6.377, 0.642, -3.682], [-3.188, 2.599, -3.682], [-3.188, 0.642, -3.682], [0.0, 2.599, -3.682], [0.0, 0.642, -3.682], [-3.188, 0.002, -1.841], [-3.188, 3.239, -1.841], [0.0, 0.002, -1.841], [0.0, 3.239, -1.841], [-6.377, 0.002, -1.841], [-6.377, 3.239, -1.841], [-4.783, 2.599, -0.92], [-4.783, 0.642, -0.92], [-1.594, 2.599, -0.92], [-1.594, 0.642, -0.92], [-7.971, 2.599, -0.92], [-7.971, 0.642, -0.92], [-1.594, 0.002, 0.92], [-1.594, 3.239, 0.92], [-7.971, 0.002, 0.92], [-7.971, 3.239, 0.92], [-4.783, 0.002, 0.92], [-4.783, 3.239, 0.92], [-3.188, 2.599, 1.841], [-3.188, 0.642, 1.841], [0.0, 2.599, 1.841], [0.0, 0.642, 1.841], [-6.377, 2.599, 1.841], [-6.377, 0.642, 1.841], [0.0, 0.002, 3.682], [0.0, 3.239, 3.682], [-6.377, 0.002, 3.682], [-6.377, 3.239, 3.682], [-3.188, 0.002, 3.682], [-3.188, 3.239, 3.682], [-1.593, 2.6, 4.585], [-1.592, 0.644, 4.602], [-7.97, 2.598, 4.59], [-7.972, 0.64, 4.612], [-4.784, 2.598, 4.588], [-4.784, 0.642, 4.606], [-1.587, 5.201, 6.431], [-4.791, 5.197, 6.439], [-7.965, 5.195, 6.448], [-1.592, 3.246, 6.428], [-4.792, 3.241, 6.431], [-7.967, 3.238, 6.434], [-3.194, 2.604, 7.314], [-3.179, 0.651, 7.35], [-9.562, 2.604, 7.323], [-6.378, 2.584, 7.343], [-6.378, 0.628, 7.391], [-0.004, 0.646, 7.386], [-3.204, 3.264, 9.151], [-3.203, 5.214, 9.174], [-9.56, 3.258, 9.166], [-6.389, 3.212, 9.191], [-9.538, 5.206, 9.221], [-6.362, 5.168, 9.246], [-1.609, 2.704, 10.041], [-4.759, 0.618, 10.118], [-7.975, 2.552, 10.106], [-4.798, 2.581, 10.12], [-7.962, 0.594, 10.172], [-1.608, 0.681, 10.191], [-4.203, 0.056, 11.97], [-1.476, 1.088, 12.041], [-8.174, 5.058, 12.055], [-1.589, 3.702, 12.39], [-6.26, 3.234, 12.391], [-3.838, 2.536, 12.462], [-8.77, 2.516, 12.502], [-2.86, 0.828, 14.229], [-0.424, 4.9, 14.264], [-5.292, 4.826, 14.315], [-7.619, 1.025, 14.372], [-0.576, 2.273, 14.474], [-5.292, 2.165, 14.524], [-7.623, 3.635, 14.531], [-2.914, 3.464, 14.588], [-6.154, 0.9, 16.626], [-1.318, 3.564, 16.627], [-6.091, 3.518, 16.642], [-1.351, 0.948, 16.568], [-8.548, 4.878, 16.601], [-3.73, 2.197, 16.641], [-8.516, 2.259, 16.607], [-3.746, 4.833, 16.579], [-4.565, 3.547, 18.817], [-9.354, 0.941, 18.781], [-4.588, 0.944, 18.805], [-9.355, 3.538, 18.775], [-6.956, 2.234, 18.799], [-2.191, 4.846, 18.78], [-6.955, 4.842, 18.807], [-2.182, 2.252, 18.787], [-3.038, 0.954, 20.928], [-7.81, 3.541, 20.913], [-3.046, 3.547, 21.024], [-7.788, 0.945, 20.998], [-5.416, 4.854, 21.051], [-0.617, 2.234, 20.952], [-5.427, 2.248, 21.018], [-0.622, 4.805, 20.935]]}, "structure_relaxed_in_r2scan": {"lattice_angstrom": [[0.0, 5.194, 0.0], [-9.565, 0.0, 0.0], [-4.661, 0.358, 37.38]], "species": ["Zn", "Zn", "Zn", "Zn", "Zn", "Zn", "V", "V", "Zn", "Zn", "Zn", "Zn", "N", "Zn", "N", "Ga", "Ga", "N", "N", "Ga", "Ga", "Ga", "N", "N", "Ga", "N", "Ga", "N", "N", "Ga", "Ga", "N", "N", "N", "N", "Ga", "Ga", "Ga", "Ga", "N", "Ga", "N", "Ga", "N", "Ga", "N", "Ga", "N", "Ga", "N", "Ga", "N", "Ga", "N", "Ga", "N", "Ga", "N", "Ga", "N", "Ga", "N", "Ga", "N", "Ga", "N", "Ga", "N", "Ga", "N", "Ga", "N", "Ga", "N", "Ga", "N", "Ga", "N", "Ga", "N", "Ga", "N", "Ga", "N", "Ga", "N", "Ga", "Ga", "Ga", "N", "N", "N", "Ga", "N", "Ga", "Ga", "N", "N", "N", "Ga", "N", "N", "Ga", "Ga", "Ga", "N", "Ga", "Ga", "N", "N", "Zn", "V", "Zn", "Zn", "Zn", "Zn", "Zn", "V", "Zn", "Zn", "Zn", "Zn", "Zn", "V", "Zn", "V", "V", "Zn", "Zn", "Zn", "Zn", "Zn", "Zn", "V", "V", "Zn", "Zn", "Zn", "Zn", "Zn", "Zn", "V", "V", "Zn", "Zn", "Zn", "Zn", "Zn", "Zn"], "cartesian_positions_angstrom": [[-6.32, 0.542, -14.47], [-1.563, 3.199, -14.303], [-3.929, 1.937, -14.223], [-8.785, 1.939, -14.166], [-3.957, 4.447, -14.272], [-8.734, 4.499, -14.159], [-6.35, 3.139, -14.202], [-1.603, 0.616, -13.778], [-4.933, 0.546, -12.415], [-7.492, 0.732, -12.334], [-7.699, 3.258, -11.996], [-1.528, 2.453, -11.938], [-1.603, 0.416, -12.09], [-5.06, 3.07, -11.964], [-1.592, 3.211, -10.176], [-1.606, 5.142, -10.169], [-4.799, 5.232, -10.085], [-7.969, 3.279, -10.046], [-4.787, 3.272, -10.038], [-7.967, 5.223, -10.039], [-3.19, 2.589, -9.226], [-0.002, 2.596, -9.223], [-3.157, 0.638, -9.213], [-0.042, 0.643, -9.22], [-6.376, 2.614, -9.161], [-6.38, 0.671, -9.115], [-3.181, 5.188, -7.367], [-3.179, 3.233, -7.371], [-0.009, 3.234, -7.371], [-0.013, 5.189, -7.362], [-6.378, 5.194, -7.31], [-6.379, 3.246, -7.316], [-1.596, 0.639, -6.438], [-4.766, 0.643, -6.431], [-7.992, 0.642, -6.431], [-1.596, 2.594, -6.443], [-4.773, 2.599, -6.438], [-7.981, 2.598, -6.436], [-4.778, -0.0, -4.596], [-4.779, 3.239, -4.595], [-1.594, -0.001, -4.6], [-1.594, 3.237, -4.6], [-7.976, -0.0, -4.596], [-7.975, 3.239, -4.594], [-6.377, 2.599, -3.682], [-6.377, 0.642, -3.682], [-3.188, 2.599, -3.682], [-3.188, 0.642, -3.682], [0.0, 2.599, -3.682], [0.0, 0.642, -3.682], [-3.188, 0.002, -1.841], [-3.188, 3.239, -1.841], [0.0, 0.002, -1.841], [0.0, 3.239, -1.841], [-6.377, 0.002, -1.841], [-6.377, 3.239, -1.841], [-4.783, 2.599, -0.92], [-4.783, 0.642, -0.92], [-1.594, 2.599, -0.92], [-1.594, 0.642, -0.92], [-7.971, 2.599, -0.92], [-7.971, 0.642, -0.92], [-1.594, 0.002, 0.92], [-1.594, 3.239, 0.92], [-7.971, 0.002, 0.92], [-7.971, 3.239, 0.92], [-4.783, 0.002, 0.92], [-4.783, 3.239, 0.92], [-3.188, 2.599, 1.841], [-3.188, 0.642, 1.841], [0.0, 2.599, 1.841], [0.0, 0.642, 1.841], [-6.377, 2.599, 1.841], [-6.377, 0.642, 1.841], [0.0, 0.002, 3.682], [0.0, 3.239, 3.682], [-6.377, 0.002, 3.682], [-6.377, 3.239, 3.682], [-3.188, 0.002, 3.682], [-3.188, 3.239, 3.682], [-1.596, 2.596, 4.585], [-1.593, 0.641, 4.6], [-7.97, 2.594, 4.592], [-7.972, 0.637, 4.612], [-4.786, 2.595, 4.593], [-4.784, 0.638, 4.607], [-1.599, 5.19, 6.432], [-4.801, 5.186, 6.444], [-7.974, 5.182, 6.451], [-1.609, 3.237, 6.424], [-4.806, 3.229, 6.438], [-7.977, 3.226, 6.435], [-3.206, 2.594, 7.326], [-3.191, 0.642, 7.346], [-9.58, 2.59, 7.322], [-6.394, 2.568, 7.36], [-6.387, 0.613, 7.39], [-0.015, 0.636, 7.373], [-3.232, 3.252, 9.161], [-3.222, 5.205, 9.177], [-9.589, 3.239, 9.15], [-6.422, 3.188, 9.212], [-9.554, 5.183, 9.213], [-6.381, 5.146, 9.252], [-1.632, 2.702, 10.066], [-4.777, 0.609, 10.117], [-8.031, 2.511, 10.124], [-4.826, 2.566, 10.14], [-7.979, 0.552, 10.156], [-1.624, 0.659, 10.18], [-4.214, 0.096, 11.982], [-1.424, 1.055, 12.016], [-8.21, 5.083, 12.073], [-1.512, 3.663, 12.424], [-6.229, 3.331, 12.407], [-3.818, 2.585, 12.453], [-8.702, 2.518, 12.514], [-2.804, 0.86, 14.158], [-0.37, 4.909, 14.265], [-5.264, 4.864, 14.328], [-7.591, 1.035, 14.382], [-0.532, 2.28, 14.472], [-5.271, 2.203, 14.512], [-7.581, 3.634, 14.546], [-2.87, 3.489, 14.577], [-6.119, 0.938, 16.618], [-1.285, 3.584, 16.626], [-6.062, 3.552, 16.649], [-1.317, 0.966, 16.558], [-8.518, 4.9, 16.606], [-3.694, 2.216, 16.63], [-8.487, 2.274, 16.616], [-3.714, 4.847, 16.57], [-4.537, 3.56, 18.809], [-9.322, 0.972, 18.781], [-4.548, 0.957, 18.801], [-9.32, 3.564, 18.784], [-6.929, 2.259, 18.797], [-2.16, 4.863, 18.776], [-6.929, 4.864, 18.808], [-2.147, 2.265, 18.792], [-3.015, 0.963, 20.949], [-7.766, 3.559, 20.946], [-3.017, 3.554, 20.997], [-7.758, 0.968, 21.003], [-5.384, 4.862, 21.036], [-0.587, 2.255, 20.943], [-5.39, 2.255, 20.994], [-0.6, 4.824, 20.913]]}}], "notes_on_the_results": {"notes": ["the search could add or remove atoms at the chemical potentials given, as if from a reservoir, and the interface energy includes what that gained; had the two crystals been their only source, with pure elements left over, the same cells would give 1.70 J/m², or less if those elements reacted in turn"]}, "run_times": ["structure search with the learned potential PET-MAD (149 atoms): 732 s on 16 vCPUs (AMD EPYC).", "r²SCAN relaxation in our DFT code (149 atoms): 255 s on 16 vCPUs (Intel Xeon).", "r²SCAN single point in our DFT code (149 atoms): 4,772 s on 16 vCPUs (Intel Xeon)."]}